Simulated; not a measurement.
{"formula": "Sc3VO7", "space_group": "C222_1", "property": "electronic permittivity and Born charges", "method": {"name": "HSE06 perturbation theory, with the ions held, on the structure from r²SCAN", "program": "dft", "known_error": "In our tests of HSE06 on 19 crystals without moments, the electronic permittivity was typically 2% from the measured one, and at worst 35% too low."}, "notes": ["The indices and the reflectance, at normal incidence, hold well below the gap and above the vibrations, and the polarisability is by Clausius and Mossotti's relation. A single permittivity is a mean over directions, and the single index and the reflectance follow from the mean electronic permittivity. The principal indices are listed lowest first, and the birefringence is their spread.", "Tensors have x along a and y in the plane of a and b, and a Born tensor is that of the atom at its site's listed position, with a row for each direction of the field. An element's sites are numbered in the structure's order.", "The remaining notes are on the crystal's structure and ground state.", "The gap in r²SCAN is typically 20 to 30% too narrow, by our tests."], "caution": "Some of these results are doubtful; see the notes after them.", "structure": {"cell": {"a": 7.125, "b": 9.779, "c": 6.895}, "sites": [["Sc", "4a", 0.0582, 0, 0], ["Sc", "8c", 0.2294, 0.2712, 0.7621], ["V", "4a", 0.5133, 0, 0], ["O", "4b", 0, 0.1265, 0.25], ["O", "4b", 0, 0.5685, 0.25], ["O", "4b", 0, 0.8539, 0.25], ["O", "8c", 0.1711, 0.3713, 0.0558], ["O", "8c", 0.2049, 0.3735, 0.4761]], "relaxed_in": "r²SCAN", "starting_structure": "a guess, made by putting other elements into a known structure and scaling its cell"}, "values": {"electronic_permittivity": 5.09, "refractive_index": 2.26, "principal_refractive_indices": [2.231, 2.252, 2.287], "birefringence": 0.056, "reflectance_below_the_gap": 0.149, "electronic_polarisability_Å3_per_formula_unit": 16.5, "electronic_permittivity_tensor": [[4.98, 0, 0], [0, 5.23, 0], [0, 0, 5.07]], "born_charges_e": [{"site": "Sc1", "mean": 3.6, "tensor": [[3.64, 0, 0], [0, 3.43, 0.08], [0, 0.14, 3.73]]}, {"site": "Sc2", "mean": 4.14, "tensor": [[4.06, -0.35, -0.37], [-0.13, 4.69, 0.1], [-0.07, -0.21, 3.66]]}, {"site": "V", "mean": 6.92, "tensor": [[6.13, 0, 0], [0, 6.73, 0.13], [0, 1.55, 7.9]]}, {"site": "O1", "mean": -2.59, "tensor": [[-2.89, 0, 0.28], [0, -2.47, 0], [0.36, 0, -2.42]]}, {"site": "O2", "mean": -2.99, "tensor": [[-1.52, 0, 0.13], [0, -1.95, 0], [0.29, 0, -5.51]]}, {"site": "O3", "mean": -2.68, "tensor": [[-3.13, 0, 0.32], [0, -2.79, 0], [0.23, 0, -2.11]]}, {"site": "O4", "mean": -2.55, "tensor": [[-2.34, 1.75, -0.42], [1.71, -3.24, 0.35], [-0.54, 0.54, -2.08]]}, {"site": "O5", "mean": -2.71, "tensor": [[-2.84, 0.88, 0.12], [0.75, -2.92, -0.06], [0.41, -0.4, -2.38]]}]}, "ground_state": {"method": "r²SCAN", "program": "dft", "energy_above_hull_meV_per_atom": 70, "magnetic_order": "none"}, "notes_on_the_results": {"notes": ["The structure's stability wasn't tested in HSE06. In r²SCAN a vibration at Γ is imaginary, at 145i cm⁻¹."]}, "run_times": {"this_property": ["HSE06 single point (22 atoms, 3×3×3 k-mesh): 21 s on 16 vCPUs (AMD EPYC).", "HSE06 DFPT permittivity and Born charges with their ground state (22 atoms, 3×3×3 k-mesh, further k-points of its own for the field's response): 1.7 min on 16 vCPUs (AMD EPYC).", "Together these used 32 vCPU-minutes."]}}